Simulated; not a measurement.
{"formula": "YB4", "space_group": "P4/mbm", "property": "lattice thermal conductivity", "of": {"temperature_K": 300}, "method": {"name": "the phonons' Boltzmann equation with three-phonon, four-phonon and isotope scattering but none by electrons, and wave-like tunnelling between branches, on forces from r²SCAN", "program": "The DFT code, phono3py 4.13 and FourPhonon 1.3, with our own scripts for the force constants", "known_error": "In our test on six metals, against the lattice's part in published calculations that have the electrons' scattering, three came within 15% and three were about 2 to 4 times too high, and four carbides and nitrides that we checked for their high values were 4 to 9 times too high."}, "notes": ["The conductivity is a mean over directions, for the perfect lattice as it is at 0 K, whether or not that survives to this temperature.", "The force constants were fitted to the forces in 64 randomly displaced supercells, without the long-range forces of Born charges, which need a gap.", "In r²SCAN the crystal has no gap, or one of under 0.1 eV. Heat that electrons carry, which is most of a good metal's, is left out, and so is their scattering of phonons. In our test, InAs, InSb and black phosphorus, whose calculated gaps are under 0.1 eV, came within 13% of their measured conductivities. Cu, TiC and θ-TaN came within 15% of the lattice's part in published calculations that have that scattering, but W was 4 times as high. Al was about 2 to 3.5 times as high as published even without it.", "The strongest bonds set the cubic forces' share, which says little of a loosely held atom.", "The carriers' medians are weighted by the heat that each mode carries, and that of the free path needn't be the product of the other two. These medians follow whichever modes still carry the heat, so more scattering can raise them.", "Branches are counted from the lowest at each wavevector.", "The phonons' mesh has 275 wavevectors, and a listed mode's share of the heat is that of all its equivalent wavevectors together. The modes nearest Γ also stand for the longer waves that the mesh misses, so their shares, and those of the lowest frequencies, depend on the mesh.", "Tunnelling between branches is in the conductivity, and is left out of the shares of the heat and of the medians. Tunnelling isn't calculated again for any figure in grains, with one isotope or without four-phonon scattering.", "The grains' walls are taken to scatter every phonon.", "The heat capacity and the diffusivity too are the vibrations' alone.", "The supercells' electrons are smeared by 0.2 eV, which weakens any anomaly that comes from the Fermi surface.", "Wavevectors q are in the reciprocal axes of the conventional cell."], "structure": {"cell": {"a": 7.103, "c": 4.018}, "sites": [["Y", "4g", 0.182, 0.682, 0], ["B", "4e", 0, 0, 0.2032], ["B", "4h", 0.4127, 0.9127, 0.5], ["B", "8j", 0.0385, 0.1757, 0.5]], "relaxed_in": "r²SCAN", "starting_structure": "a calculated one from the Materials Project"}, "values": {"conductivity_W_per_m_K": 42, "conductivity_by_axis_W_per_m_K": {"a": 41, "b": 41, "c": 44}, "isotopically_pure_conductivity_W_per_m_K": 45, "conductivity_in_100_nm_grains_W_per_m_K": 13, "lattice_thermal_diffusivity_mm2_per_s": 18, "isochoric_heat_capacity_MJ_per_m3_K": 2.35, "heat_carriers": {"median_free_path_nm": 390, "median_speed_km_per_s": 5.0, "median_lifetime_ps": 80, "percent_of_heat_capacity_that_carries_half_the_heat": 0.52}, "frequency_below_which_heat_is_carried_cm-1": {"50%": 89, "90%": 363}, "percent_of_heat_by_frequency_cm-1": {"0 to 100": 61, "100 to 150": 25, "150 to 200": 1, "200 to 250": 0, "250 to 300": 1, "300 to 350": 2, "350 to 400": 4, "400 to 450": 2, "450 to 500": 2, "over 500": 4}, "percent_of_heat_by_branch": {"1": 21, "2": 34, "3": 29, "4": 1, "5": 0, "6": 0, "7 to 60": 14}, "modes_that_carry_the_most_heat": [{"branch": 2, "at": "q = (1/5, 0, 1/11)", "equivalent_wavevectors": 8, "frequency_cm-1": 77, "speed_km_per_s": 5.7, "lifetime_ps": 140, "percent_of_heat": 9.9}, {"branch": 3, "at": "q = (1/5, 0, 0)", "equivalent_wavevectors": 4, "frequency_cm-1": 88, "speed_km_per_s": 7.6, "lifetime_ps": 110, "percent_of_heat": 9.2}, {"branch": 3, "at": "q = (0, 0, 1/11)", "equivalent_wavevectors": 2, "frequency_cm-1": 72, "speed_km_per_s": 8.3, "lifetime_ps": 210, "percent_of_heat": 7.4}, {"branch": 3, "at": "q = (1/5, 0, 1/11)", "equivalent_wavevectors": 8, "frequency_cm-1": 98, "speed_km_per_s": 6.2, "lifetime_ps": 74, "percent_of_heat": 6.2}, {"branch": 2, "at": "q = (1/5, 0, 0)", "equivalent_wavevectors": 4, "frequency_cm-1": 52, "speed_km_per_s": 5.2, "lifetime_ps": 120, "percent_of_heat": 4.5}, {"branch": 1, "at": "q = (1/5, 0, 1/11)", "equivalent_wavevectors": 8, "frequency_cm-1": 63, "speed_km_per_s": 4.8, "lifetime_ps": 85, "percent_of_heat": 4.2}, {"branch": 2, "at": "q = (1/5, 1/5, 1/11)", "equivalent_wavevectors": 8, "frequency_cm-1": 90, "speed_km_per_s": 4.9, "lifetime_ps": 85, "percent_of_heat": 4.0}, {"branch": 1, "at": "q = (1/5, 1/5, 1/11)", "equivalent_wavevectors": 8, "frequency_cm-1": 87, "speed_km_per_s": 5.0, "lifetime_ps": 80, "percent_of_heat": 4.0}], "heat_capacity_weighted_anharmonic_linewidth_percent_of_frequency": 0.49, "cubic_forces_at_classical_thermal_displacements_percent_of_harmonic": 13, "four_phonon_percent_of_heat_carrying_phonons_scattering": 3, "tunnelling_percent_of_conductivity": 1}, "measured": ["Measured: thermal conductivity 29.2 W/(m K) (300 K).", "Measured: thermal conductivity 29 W/(m K) (ceramic, 300 K).", "Measured: thermal conductivity 29.16 W/(m K) (ceramic, 298 K, pressed and sintered, 22-30% porosity, converted to zero porosity, steady-state method)."], "ground_state": {"method": "r²SCAN", "program": "dft", "energy_above_hull_meV_per_atom": 0, "magnetic_order": "none"}, "notes_on_the_results": {"notes": ["The conductivity would be 3% higher without four-phonon scattering, and 1% higher in the relaxation-time approximation.", "Our own correction for the longest sound waves, which phono3py's mesh samples poorly, gives 21% of the conductivity.", "A separate calculation of its harmonic spectrum, by frozen waves, found no imaginary mode at its own wavevectors."]}, "run_times": {"this_property": ["Drawing of randomly displaced supercells: 2 s on 4 vCPUs (AMD EPYC).", "r²SCAN single point, 68 runs: from 10 s (60 atoms, 3×3×3 k-mesh) to 2.5 min (100 atoms, 4×4×4 k-mesh) on 16 vCPUs, summing to 46 min.", "phono3py and FourPhonon, phonon Boltzmann transport with three-phonon scattering and randomly sampled four-phonon processes, after a fit of force constants to given forces (20 atoms, 275 three-phonon q-points): 2.7 min on 16 vCPUs (AMD EPYC).", "Together these used 13 vCPU-hours."]}}